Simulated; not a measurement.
{"formula": "InTiI4", "space_group": "C2/m", "property": "altermagnetism and spin splitting", "method": {"name": "r²SCAN+U+rVV10 (U = 1.4 eV on Ti)", "program": "dft", "known_error": "Its classing of a given order agreed with a second analysis for all 137 antiferromagnets in our tests, so it is as sure as the calculated order and structure."}, "notes": ["The values leave out spin–orbit coupling.", "The remaining notes are on the crystal's structure and ground state.", "In our tests on five chlorides and bromides, the gap in r²SCAN with a U was up to 1.5 eV too narrow.", "r²SCAN+U+rVV10 can choose the wrong magnetic order, or give one to a crystal that really has none.", "A U can give moments to a compound with one d electron that really has none, as it does the metal SrVO₃, and VO₂, whose ions really pair."], "values": {"is_altermagnet": false, "largest_spin_moment_within_a_sphere_μB": 1.01}, "structure": {"cell": {"a": 13.558, "b": 4.203, "c": 8.297, "beta": 105.49}, "sites": [["In", "2a", 0, 0, 0], ["Ti", "2d", 0, 0.5, 0.5], ["I", "4i", 0.1191, 0, 0.4074], ["I", "4i", 0.3653, 0, 0.1816]], "relaxed_in": "r²SCAN+U+rVV10 (U = 1.4 eV on Ti)", "starting_structure": "a calculated one from the Alexandria database"}, "ground_state": {"method": "r²SCAN+U+rVV10", "program": "dft", "energy_above_hull_meV_per_atom": 39, "magnetic_order": "antiferromagnetic"}, "notes_on_the_results": {"notes": ["In the calculated order, spins are parallel out to 7.10 Å, and opposed in all of the Ti–Ti pairs at 8.30 Å and in none at 8.41 Å. The real crystal's pattern can be another.", "It isn't an altermagnet, since a translation takes one spin's atoms to the other's, which makes the two spins' bands the same at every k-point. None of the orders that were searched is one."]}}